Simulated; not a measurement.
{"formula": "DyCoH6", "space_group": "R-3m", "property": "effective masses", "method": {"name": "r²SCAN without spin–orbit coupling or phonons, as the bare bands' conductivity masses, averaged over each edge's carriers at 300 K", "program": "Our DFT code and BoltzTraP2 26.3.1", "known_error": "We have no test on the edges of a gap that may lie between d levels, whose masses depend strongly on the functional."}, "notes": ["A carrier's mass is the harmonic mean over directions.", "The distance to the next band is the least at one k-point, among the states within 0.1 eV of the edge.", "Real 4f levels, which are left out, can lie within the gap, and then take the place of a band edge.", "Spin–orbit coupling splits a degenerate valence top, and can make the holes' density-of-states mass lighter.", "Coordinates of k are in the reciprocal axes of the conventional cell.", "The remaining notes are on the crystal's structure and ground state.", "Dy is calculated as trivalent, with its 4f electrons held in the core, so their moment and levels are left out. Its PAW file is pslibrary's, regenerated with an added f projector that was set by agreement with VASP.", "The gap in r²SCAN is typically 20 to 30% too narrow, by our tests."], "structure": {"cell": {"a": 4.279, "c": 11.014}, "sites": [["Dy", "3a", 0, 0, 0], ["Co", "3b", 0, 0, 0.5], ["H", "18h", 0.1645, 0.8355, 0.242]], "relaxed_in": "r²SCAN", "starting_structure": "a calculated one from the Alexandria database"}, "values": {"electron_mass_mₑ": 0.67, "electron_masses_by_direction_mₑ": {"in the ab plane": 0.67, "along c": 0.68}, "electron_density_of_states_mass_mₑ": 2.3, "effective_density_of_conduction_states_at_300_K_per_cm3": 8.7e+19, "conduction_bottom_at": "zone-boundary point k = (0, 0.5, 1)", "distance_to_the_next_conduction_band_eV": 2.74, "hole_mass_mₑ": 0.5, "hole_masses_by_direction_mₑ": {"in the ab plane": 0.54, "along c": 0.45}, "hole_density_of_states_mass_mₑ": 0.88, "effective_density_of_valence_states_at_300_K_per_cm3": 2.1e+19, "valence_top_at": "Γ", "distance_to_the_next_valence_band_eV": 0.0}, "ground_state": {"method": "r²SCAN", "program": "our DFT code", "energy_above_hull_meV_per_atom": 0, "magnetic_order_without_4f_moments": "none"}, "notes_on_the_results": {"notes": ["Two bands meet at the valence top, to within 5 meV."]}, "run_times": {"this_property": ["Our DFT code, r²SCAN single point with band energies, 5 runs (8 atoms, 162 k-points): from 9 s (bands at 111 k-points) to 14 s (bands at 320 k-points) on 4 vCPUs (Intel Xeon), summing to 57 s.", "BoltzTraP2, band interpolation and Boltzmann transport (8 atoms, 3 bands, 618 irreducible k-points): 7 s on 4 vCPUs (AMD EPYC).", "Together these used 4.3 vCPU-minutes."]}}